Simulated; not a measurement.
{"formula": "Pt7InSb2", "space_group": "I4/mmm", "property": "Bader charges", "method": {"name": "r²SCAN, with Bader's analysis of the density", "program": "our DFT code", "known_error": "In our tests on over 100 crystals, our DFT code's and VASP's mean charges of an element differed by 0.01 e in the median, and by about 0.3 e at most, in perchlorates, where our DFT code's match a calculation with all the electrons."}, "notes": ["A Bader charge is not an oxidation state: in a salt it's usually smaller, and in an alloy it also counts how the atoms share the space.", "Our own script averages the atoms' charges, and gives any maximum of the density on a bond between two like atoms of a non-metal or metalloid to those atoms.", "Electrons between the atoms, as in an electride, count as an atom's unless the density has a maximum there.", "The values leave out spin–orbit coupling."], "values": {"mean_charges_e": {"Pt": -0.45, "In": 1.16, "Sb": 0.99}, "mean_basin_volumes_Å3": {"Pt": 19.2, "In": 12.8, "Sb": 16.6}}, "structure": {"cell": {"a": 3.985, "c": 22.744}, "sites": [["Pt", "2a", 0, 0, 0], ["Pt", "4d", 0, 0.5, 0.25], ["Pt", "8g", 0, 0.5, 0.0901], ["In", "2b", 0, 0, 0.5], ["Sb", "4e", 0, 0, 0.1687]], "relaxed_in": "r²SCAN", "starting_structure": "a calculated one from the Alexandria database"}, "ground_state": {"method": "r²SCAN", "program": "our DFT code", "energy_above_hull_meV_per_atom": 13, "magnetic_order": "none"}, "run_times": {"this_property": ["Our DFT code, r²SCAN single point with Bader charges (10 atoms, 675 k-points): 35 s on 4 vCPUs (AMD EPYC)."]}}